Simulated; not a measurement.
{"formula": "MnTeS", "space_group": "P3m1", "property": "plasma frequency and Fermi velocity", "method": {"name": "r²SCAN+rVV10", "program": "The DFT code and BoltzTraP2 26.3.1", "known_error": "In our tests on 28 metals, its plasma frequencies missed the measured ones by 13% in the median and were mostly too high, most of all in the magnets Fe and FeSn, at 1.7 and 2.6 times the measured."}, "notes": ["BoltzTraP2 interpolated the bands from 348 irreducible k-points. The sums over the Fermi surface are at 300 K, without spin–orbit coupling. The plasma frequency is Drude's, unscreened. All electrons are taken to have one mean free path λ, which isn't calculated. Correlations that make electrons heavier are left out.", "These are the figures of the magnetic order that is given, and can change much with that order.", "The remaining notes are on the crystal's structure and ground state.", "Without a U, r²SCAN+rVV10 can turn an insulating sulfide or selenide with moments into a metal, as r²SCAN did GaV₄S₈ in our tests, though most such metals had no gap in HSE06 either.", "r²SCAN+rVV10 can give a metal moments that are too large, or that the real one lacks, and can choose the wrong order.", "r²SCAN's large moments on Mn made several metals' volumes over 5% too large in our tests."], "values": {"plasma_frequency_eV": 3.35, "rms_fermi_velocity_1e5_m_per_s": 5.09, "resistivity_times_mean_free_path_1e-16_ohm_m2": 24.0, "lowest_plasma_frequency_eV": 2.87, "highest_plasma_frequency_eV": 3.57, "resistivity_times_mean_free_path_along_best_axis_1e-16_ohm_m2": 22.1, "resistivity_times_mean_free_path_along_worst_axis_1e-16_ohm_m2": 29.2, "spin_polarisation_of_current_percent": 63}, "structure": {"cell": {"a": 3.62, "c": 5.772}, "sites": [["Mn", "1a", 0, 0, 0], ["Te", "1b", "1/3", "2/3", 0.2944], ["S", "1c", "2/3", "1/3", 0.8017]], "relaxed_in": "r²SCAN+rVV10", "starting_structure": "a calculated one from the Alexandria database"}, "ground_state": {"method": "r²SCAN+rVV10", "program": "dft", "energy_above_hull_meV_per_atom": 153, "magnetic_order": "ferromagnetic"}, "notes_on_the_results": {"notes": ["The plasma frequency is 3.57 eV in the ab plane and 2.87 along c, with a root mean square of 3.35.", "The resistivity times λ is 22.1 × 10⁻¹⁶ Ω m² in the ab plane and 29.2 along c, with a harmonic mean of 24.0.", "The mean plasma frequency is 3.02 eV for the majority spin and 1.45 eV for the minority spin, which add in squares. In these sums the two spins have 0.31 and 0.06 states per eV and atom, with root-mean-square velocities of 5.00 and 5.53 × 10⁵ m/s. With one relaxation time, the current's spin polarisation is 63%, in favour of the majority spin.", "The remaining notes are on the crystal's structure and ground state.", "Another structure of this formula, one built by analogy with a form of ReTeS, in space group F-43m, lies 38 meV per atom below the crystal."]}, "run_times": {"this_property": ["r²SCAN+rVV10 single point with band energies, 3 runs (3 atoms, 3,600 k-points, spin-polarised): from 8 s (bands at 147 k-points) to 20 s (bands at 348 k-points) on 16 vCPUs, summing to 47 s.", "BoltzTraP2, band interpolation and Boltzmann transport, 2 runs (3 atoms, 8 bands): 11 s (147 irreducible k-points) and 13 s (348 irreducible k-points) on 4 vCPUs (AMD EPYC).", "Together these used 14 vCPU-minutes."]}}